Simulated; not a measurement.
{"formula": "La4Ge3S12", "space_group": "R3c", "property": "lattice thermal conductivity", "of": {"temperature_K": 300}, "method": {"name": "the phonons' Boltzmann equation with three-phonon, four-phonon and isotope scattering, and wave-like tunnelling between branches, on forces from r²SCAN", "program": "The DFT code, phono3py 4.13 and FourPhonon 1.3, with our own scripts for the force constants", "known_error": "In our test of r²SCAN near 300 K on 44 crystals that are bonded in three dimensions, it lay typically 13% above single crystals' measured values and 50% above polycrystals', and one in ten was off by a factor of 2."}, "notes": ["The crystal is taken as perfectly ordered, and any mixing of its elements on one kind of site, as in a solid solution, would usually lower the conductivity, and greatly if their masses differ widely.", "The conductivity is a mean over directions, for the perfect lattice as it is at 0 K, whether or not that survives to this temperature.", "The force constants were fitted to the forces in 48 randomly displaced supercells, with Born charges found by perturbation theory with r²SCAN.", "The strongest bonds set the cubic forces' share, which says little of a loosely held atom.", "The carriers' medians are weighted by the heat that each mode carries, and that of the free path needn't be the product of the other two. These medians follow whichever modes still carry the heat, so more scattering can raise them.", "Branches are counted from the lowest at each wavevector.", "The phonons' mesh has 135 wavevectors, and a listed mode's share of the heat is that of all its equivalent wavevectors together. The modes nearest Γ also stand for the longer waves that the mesh misses, so their shares, and those of the lowest frequencies, depend on the mesh. The four-phonon rates are sampled at random, so the lifetime and share of a mode that is scattered mostly that way can be far off.", "Tunnelling between branches is in the conductivity, and is left out of the shares of the heat and of the medians.", "An element's sites are numbered in the order in which the structure lists them.", "Wavevectors q are in the reciprocal axes of the conventional cell. After ≡ comes the shortest equivalent one.", "The remaining notes are on the crystal's structure and ground state.", "The gap in r²SCAN is typically 20 to 30% too narrow, by our tests."], "structure": {"cell": {"a": 19.599, "c": 8.142}, "sites": [["La", "6a", 0, 0, 0], ["La", "18b", 0.0032, 0.2311, 0.2056], ["Ge", "18b", 0.1462, 0.4667, 0.3222], ["S", "18b", 0.0633, 0.3946, 0.5182], ["S", "18b", 0.0857, 0.2011, 0.501], ["S", "18b", 0.1242, 0.0606, 0.7506], ["S", "18b", 0.1539, 0.3794, 0.1645]], "relaxed_in": "r²SCAN", "starting_structure": "a calculated one from the Materials Project"}, "values": {"conductivity_W_per_m_K": 0.56, "conductivity_by_axis_W_per_m_K": {"a": 0.42, "b": 0.42, "c": 0.82}, "isotopically_pure_conductivity_W_per_m_K": 0.56, "conductivity_in_100_nm_grains_W_per_m_K": 0.51, "conductivity_by_axis_within_one_100_nm_grain_W_per_m_K": {"a": 0.4, "b": 0.4, "c": 0.75}, "frequency_below_which_heat_is_carried_in_100_nm_grains_cm-1": {"50%": 38, "90%": 123}, "percent_of_heat_by_the_lowest_three_branches_in_100_nm_grains": 46, "lattice_thermal_diffusivity_mm2_per_s": 0.35, "isochoric_heat_capacity_MJ_per_m3_K": 1.58, "heat_carriers": {"median_free_path_nm": 5.4, "median_speed_km_per_s": 1.7, "median_lifetime_ps": 3.2, "percent_of_heat_capacity_that_carries_half_the_heat": 0.61}, "frequency_below_which_heat_is_carried_cm-1": {"50%": 38, "90%": 116}, "percent_of_heat_by_frequency_cm-1": {"0 to 20": 19, "20 to 40": 41, "40 to 60": 15, "60 to 80": 9, "80 to 100": 3, "100 to 120": 4, "120 to 140": 2, "140 to 160": 1, "160 to 180": 1, "180 to 200": 1, "over 200": 5}, "percent_of_heat_by_branch": {"1": 18, "2": 27, "3": 5, "4": 5, "5": 14, "6": 1, "7 to 114": 30}, "modes_that_carry_the_most_heat": [{"branch": 2, "at": "q = (1/3, 0, 0)", "equivalent_wavevectors": 6, "frequency_cm-1": 14, "speed_km_per_s": 2.0, "lifetime_ps": 24, "percent_of_heat": 9.8}, {"branch": 5, "at": "q = (0, 0, 1/5)", "equivalent_wavevectors": 2, "frequency_cm-1": 38, "speed_km_per_s": 4.4, "lifetime_ps": 8.4, "percent_of_heat": 7.8}, {"branch": 2, "at": "q = (0, 1/3, 1/5)", "equivalent_wavevectors": 6, "frequency_cm-1": 24, "speed_km_per_s": 2.2, "lifetime_ps": 7.3, "percent_of_heat": 3.9}, {"branch": 2, "at": "q = (0, 0, 1/5)", "equivalent_wavevectors": 2, "frequency_cm-1": 19, "speed_km_per_s": 2.3, "lifetime_ps": 14, "percent_of_heat": 3.4}, {"branch": 1, "at": "q = (0, 0, 1/5)", "equivalent_wavevectors": 2, "frequency_cm-1": 19, "speed_km_per_s": 2.3, "lifetime_ps": 14, "percent_of_heat": 3.4}, {"branch": 1, "at": "q = (1/3, 0, 1/5)", "equivalent_wavevectors": 6, "frequency_cm-1": 22, "speed_km_per_s": 2.3, "lifetime_ps": 5.9, "percent_of_heat": 3.2}, {"branch": 1, "at": "q = (0, 1/3, 1/5)", "equivalent_wavevectors": 6, "frequency_cm-1": 23, "speed_km_per_s": 1.9, "lifetime_ps": 7.8, "percent_of_heat": 3.1}, {"branch": 2, "at": "q = (1/3, 0, 1/5)", "equivalent_wavevectors": 6, "frequency_cm-1": 25, "speed_km_per_s": 1.9, "lifetime_ps": 7.5, "percent_of_heat": 2.9}], "heat_capacity_weighted_anharmonic_linewidth_percent_of_frequency": 3.6, "cubic_forces_at_classical_thermal_displacements_percent_of_harmonic": 17, "four_phonon_percent_of_heat_carrying_phonons_scattering": 21, "tunnelling_percent_of_conductivity": 42}, "ground_state": {"method": "r²SCAN", "program": "dft", "energy_above_hull_meV_per_atom": 0, "magnetic_order": "none"}, "notes_on_the_results": {"notes": ["The conductivity would be 21% higher without four-phonon scattering, and 1% lower in the relaxation-time approximation.", "Our own correction for the longest sound waves, which phono3py's mesh samples poorly, gives 11% of the conductivity.", "The grains' walls are taken to scatter every phonon. The conductivity in grains includes 0.23 W/(m K) of tunnelling, which was calculated again with the walls' scattering added to the modes' widths. The values by axis within one grain include tunnelling.", "Tunnelling isn't calculated again for the mean values without four-phonon scattering and with one isotope of each element, but is held at 0.23 W/(m K).", "By the fitted force constants, the lowest optical mode at Γ is 23 cm⁻¹, with 72% of its kinetic energy on La (70% on La2) and 22% on S; and the lowest mode of the waves that double the cell, at q = (0, 1/2, 1) ≡ (1/2, 1/2, 0), is 24 cm⁻¹, with 70% of its kinetic energy on La (65% on La2) and 21% on S. Under 40 cm⁻¹ the fit can be off by tens of cm⁻¹, and can hide a weak instability. A mode can be low because its atoms are heavy, so these shares needn't show which atom is held most loosely.", "A separate calculation of its harmonic spectrum, by frozen waves, found no imaginary mode at its own wavevectors."]}, "run_times": {"this_property": ["Drawing of randomly displaced supercells: 3 s on 4 vCPUs (AMD EPYC).", "r²SCAN single point, 52 runs: from 16 s (114 atoms, 2 k-points) to 2.6 min (190 atoms, 2×2×2 k-mesh) on 16 vCPUs, summing to 38 min.", "r²SCAN DFPT permittivity and Born charges with their ground state (38 atoms, 20 k-points, further k-points of its own for the field's response): 82 s on 16 vCPUs (AMD EPYC).", "phono3py and FourPhonon, phonon Boltzmann transport with three-phonon scattering and randomly sampled four-phonon processes, after a fit of force constants to given forces (38 atoms, 135 three-phonon q-points): 6.3 min on 16 vCPUs (AMD EPYC).", "Together these used 12 vCPU-hours."]}}